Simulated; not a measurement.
{"formula": "CsSiF5", "space_group": "Imm2", "property": "band gap", "method": {"name": "HSE06, without phonons or spin–orbit coupling, but for the values that name the coupling", "program": "dft"}, "values": {"band_gap_eV": 8.83, "gap_type": "direct", "valence_top_at": "Γ", "conduction_bottom_at": "Γ", "least_direct_gap_eV": 8.83, "band_gap_with_spin_orbit_eV": 8.83}, "structure": {"cell": {"a": 6.582, "b": 9.123, "c": 5.145}, "sites": [["Cs", "2a", 0, 0, 0], ["Si", "2b", 0, 0.5, 0.1037], ["F", "2b", 0, 0.5, 0.418], ["F", "4c", 0.2738, 0, 0.4747], ["F", "4d", 0, 0.3182, 0.0902]], "relaxed_in": "r²SCAN", "starting_structure": "a calculated one from the Alexandria database"}, "ground_state": {"method": "r²SCAN", "program": "dft", "energy_above_hull_meV_per_atom": 51, "band_gap_eV": 7.55, "magnetic_order": "none"}, "notes_on_the_results": {"notes": ["Spin–orbit coupling doesn't change the gap in r²SCAN on this structure, and so is taken not to change HSE06's."], "on_the_method": {"known_error": "In our tests on 19 halides to which it gave over 6 eV, HSE06 was 2 eV narrower than the measured gap on average."}}, "run_times": {"this_property": ["HSE06 single point with band energies (7 atoms, 45 k-points, bands at 5 k-points): 10 s on 16 vCPUs (Intel Xeon).", "r²SCAN+SOC single point with band energies (7 atoms, 72 k-points, with a search for the band edges over many further k-points): 25 s on 16 vCPUs (Intel Xeon).", "Together these used 9.3 vCPU-minutes.", "Of these, the runs added for a study of the band edges with spin–orbit coupling (methods run: r²SCAN+SOC) used 6.7 vCPU-minutes.", "A calculation may also rest on runs that weren't added for it."]}}